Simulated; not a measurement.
{"formula": "K3Bi3TiS8", "space_group": "R-3m", "property": "Bader charges", "method": {"name": "r²SCAN+rVV10, with Bader's analysis of the density", "program": "our DFT code", "known_error": "In our tests on over 100 crystals, our DFT code's and VASP's mean charges of an element differed by 0.01 e in the median, and by about 0.3 e at most, in perchlorates, where our DFT code's match a calculation with all the electrons."}, "notes": ["A Bader charge is not an oxidation state: in a salt it's usually smaller, and in an alloy it also counts how the atoms share the space.", "Our own script averages the atoms' charges, and gives any maximum of the density on a bond between two like atoms of a non-metal or metalloid to those atoms.", "The values leave out spin–orbit coupling.", "The remaining notes are on the crystal's structure and ground state.", "With spin–orbit coupling a gap in r²SCAN+rVV10 is usually too narrow, so it needn't be nearer the real one than the gap without."], "caution": "The crystal's structure or ground state is in some doubt; see the notes after the results.", "values": {"mean_charges_e": {"K": 0.81, "Bi": 1.39, "Ti": 1.9, "S": -1.06}, "mean_basin_volumes_Å3": {"K": 21.3, "Bi": 21.9, "Ti": 9.3, "S": 31.3}}, "structure": {"cell": {"a": 7.935, "c": 22.338}, "sites": [["K", "9d", 0.5, 0, 0.5], ["Bi", "9e", 0.5, 0, 0], ["Ti", "3a", 0, 0, 0], ["S", "6c", 0, 0, 0.261], ["S", "18h", 0.1488, 0.8512, 0.0637]], "relaxed_in": "r²SCAN+rVV10", "starting_structure": "a calculated one from the Alexandria database"}, "ground_state": {"method": "r²SCAN+rVV10", "program": "our DFT code", "energy_above_hull_meV_per_atom": 24, "magnetic_order": "none"}, "notes_on_the_results": {"notes": ["The basins leave out 4% of the cell, where the density is under 0.001 electrons per bohr³.", "The remaining notes are on the crystal's structure and ground state.", "Spin–orbit coupling narrows the gap in r²SCAN+rVV10 little, if at all. In our tests on such compounds of Pb, Bi or Po, that gap was typically 20 to 30% narrower than HSE06's, which may itself be too wide."]}, "run_times": {"this_property": ["Our DFT code, r²SCAN+rVV10 single point with Bader charges (15 atoms, 100 k-points): 26 s on 4 vCPUs (AMD EPYC)."]}}